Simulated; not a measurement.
{"property": "binding of a point defect to a dislocation", "host": "GaAs", "host_structure": "zinc-blende", "dislocation": "90° Shockley partial", "burgers_vector": "1/6⟨112⟩, 2.31 Å long", "line": "⟨110⟩", "glide_plane": "{111}", "core": "As core", "form": "glide set, with the double-period reconstruction", "defect": "Sn in place of Ga", "series": ["Substitutes for Ga, and its vacancy, at the 90° Shockley partial (As core; double period) in GaAs, by defect", "Sn in place of Ga at the dislocations of GaAs, by dislocation"], "definition": "The defect's energy in the perfect crystal less that at its best place found at the core, each over the same cell without it, so that a positive value means attraction. The defect is defined by the atoms added and removed, and may take any shape. The main value has the Fermi level at the middle of each method's own gap, and on each side the charge that HSE06 makes stable there, among those found. The cores' own bands keep their filling.", "cell": "A periodic cell of 576 atoms, 16.0 Å long along the line, has two straight dislocations of opposite sign, joined by a ribbon of intrinsic stacking fault. Each lies 20 Å from the nearest other, and the cell was strained to cancel its mean stress, except along the line. The two cores are chemically unlike, and can carry opposite charges, which shifts each one's electrostatic potential. One dislocation takes the defect.", "method": "Plane-wave PAW DFT in our DFT code, at 0 K, with no vibrations or spin–orbit coupling. Every run has a cutoff of 330 eV (the middle of its fade, and below the program's default for many elements), with our DFT code's larger frozen core for As, and Gaussian smearing of 0.01 eV. r²SCAN relaxed the structures, at its own lattice. The values in HSE06 and a dielectric-dependent r²SCAN hybrid (8.6% exact exchange, which is 1/ε∞ in r²SCAN) are single points on those. Each supercell's energy follows our DFT code's search for lower electronic states, magnetic ones included. The reference is a perfect supercell of 576 atoms with the same length along the line. Forces are under 0.02 eV/Å, at the k-point (¼, ¼, ¼). Charged cells have Kumagai and Oba's correction, with r²SCAN's static permittivity (a mean of 13.7), and the two cells are aligned by the potential at the atoms farthest from the cores. A charge counts only where our own test finds its carriers bound to the defect, and not spread through the cell or along a core. A carrier that only a hybrid's own relaxation would trap is missed.", "search": "At the core the learned potential PET-MAD made 65 relaxations, from unlike sites and from random leaps. At each charge of the main search another learned potential relaxed 45 starts. DFT relaxed 53 structures: the lowest of those and some sites picked for their strain or bonding, and at other charges its own lowest and some with a bond opened, and some in or beside the form in which the clean core traps a pair of carriers, and some from forms that were found for like defects or in other cells. The perfect crystal was searched likewise, with 6 in DFT.", "known_errors": "This kind of calculation missed its small check against measurements. In Si, r²SCAN binds neutral O 44% and neutral B 90% more strongly than measured, and neutral Au 53% more weakly, though measurements average over sites. A weaker check of sites, mostly against images of nitride alloys, passed with 9 of 10: in eight cases in GaN, AlN and diamond (four from one experiment) r²SCAN puts the solute on the observed side of the core, as its size alone would, and in GaN it picks the dislocation that gathers more Al, but not the one that gathers more Mg. Binding energies in other hosts, and the charge levels, are unchecked. In 15 repeats, a cell with 1.8 times the atoms changed r²SCAN's binding by 0.025 eV (3%) on average, and by up to 0.08 eV (20%) for a charged dopant in GaAs. In 5, a longer line changed it by 0.016 eV (1%) on average. In 29 random cases, two searches from different seeds, one twice as wide and neither with exchanges of atoms, gave main values within 0.05 eV in 25. For a vacancy and an interstitial in SiC they differed by 0.6 and 0.7 eV (19 and 66%). In 6 cases the energy at some charge differed by over 0.1 eV, so the other charges and the levels are less sure. On 67 bindings in 14 semiconductors, r²SCAN in VASP differed by 0.024 eV (2%) on average, and at most by 0.18 eV (43%), for Cu in InP. That leaves out five in which VASP ended in another spin state, and those in which it gave no value. In 58 tests of r²SCAN, PBEsol and RPBE on small cells, these settings gave forces within 0.5% of those at 600 eV with the default cores.", "doubts": ["A charged defect's binding here includes the electrostatic potential of a charged line, which depends on the distance to the other core, and in a real crystal on its screening.", "Some of these results are doubtful; see the notes after them."], "charge": {"at_the_core": -3, "in_the_perfect_crystal": 1}, "binding_energy_eV": {"r²SCAN": 0.49, "HSE06": 0.28, "dielectric-dependent r²SCAN hybrid": 0.47}, "agreement": "All find attraction. They span 0.21 eV, or 51% of their mean size.", "by_charge": {"+1": {"r²SCAN at the core": "4 As at 2.61–2.70 Å, 0.0 μB", "r²SCAN in the perfect crystal": "4 As at 2.60 Å, 0.0 μB", "binding_eV": {"r²SCAN": -0.07, "HSE06": -0.12}}, "0": {"r²SCAN at the core": "4 As at 2.59–2.71 Å, 1.0 μB", "r²SCAN in the perfect crystal": "leaves electrons in a band"}, "−1": {"r²SCAN at the core": "4 As at 2.59–2.66 Å, 0.0 μB", "r²SCAN in the perfect crystal": "3 As + 3 Ga at 2.63–3.19 Å, 0.0 μB, and metastable, as freeing carriers to a band gains 1.26 eV"}, "−2": {"r²SCAN at the core": "5 As at 2.69–3.03 Å, 1.0 μB", "r²SCAN in the perfect crystal": "not calculated"}, "−3": {"r²SCAN at the core": "5 As at 2.69–3.19 Å, 0.0 μB", "r²SCAN in the perfect crystal": "not calculated"}}, "charge_levels": {"about": "Transitions between the charges that count, in eV above the perfect crystal's valence edge, so with no shallow, hydrogen-like ones. HSE06 has only the charges that r²SCAN makes stable, or nearly so, in or near its gap, at the core or in the crystal. The core's are given only within the window in which the clean core stays neutral, as judged by the clean array's bands and by opening a bond to trap two carriers. Here it's narrowed by a deeper trap, which separate runs found by relaxing a guest's charged form without the guest.", "r²SCAN": {"crystal's_gap": 0.96, "in_the_perfect_crystal": "none found", "window": [0.2, 0.51], "at_the_core": {"+1/0": 0.24, "0/−1": 0.26, "−1/−2": 0.4, "−2/−3": 0.44}, "binding_eV_with_the_Fermi_level_at_the_window's_ends": [-0.07, 0.62]}, "HSE06": {"crystal's_gap": 1.36, "in_the_perfect_crystal": "none found", "window": [0.25, 0.78], "at_the_core": {"+1/−1": 0.49, "−1/−3": 0.67}, "binding_eV_with_the_Fermi_level_at_the_window's_ends": [-0.12, 0.68]}}, "by_place": {"about": "r²SCAN's binding at each unlike place that it relaxed, with the charge +1 there and in the perfect crystal. It leaves out 2 where the defect didn't hold that charge or the other dislocation changed, which may be lower.", "columns": ["x from the core's middle (Å)", "y", "the clean site's volume (% over the crystal's)", "nearest atoms", "binding (eV)"], "rows": [[-11.3, -9.4, 0.1, "4 As at 2.60–2.61 Å", 0.0, "between the dislocations"], [2.6, 3.6, 6.0, "4 As at 2.61–2.70 Å", -0.07], [-1.0, 3.7, 4.6, "4 As at 2.60–2.68 Å", -0.08], [-1.0, 3.7, 5.4, "4 As at 2.63–2.66 Å", -0.1], [4.2, 0.5, 5.8, "4 As at 2.58–2.76 Å", -0.19], [4.1, 0.5, 5.8, "4 As at 2.57–2.69 Å", -0.2], [-2.1, -6.3, -3.8, "4 As at 2.56–2.58 Å", -0.24], [1.0, 0.5, 3.0, "4 As at 2.59–2.66 Å", -0.3]]}, "structures_in_r²SCAN": {"about": "Of the main states. Atoms are given in Å from the guest, with z along the line, and at the core y normal to {111}. The crystal's nearest neighbours are 2.45 Å apart. A Löwdin charge depends on its basis, and suits only a comparison of the two places.", "clean_core": {"period_ang": 8.02, "in_8.02_ang_of_line": {"rings_of_3_4_5_or_7_atoms": {"5": 4, "7": 8}, "atoms_without_their_four_usual_neighbours": {"As bonded to 1 As and 3 Ga": 4}}, "shortest_and_longest_bonds_ang": {"Ga–As": [2.39, 2.58], "As–As": [2.51, 2.51]}, "least_and_greatest_bond_angle_deg": [94, 133]}, "at_the_core": {"ang_from_the_core's_middle": 0.6, "side": "level with its middle", "clean_site's_Voronoi_volume_percent_over_the_crystal's": 3.0, "clean_site's_neighbours": {"As": 4}, "electron's_potential_energy_at_the_clean_site_over_the_far_atoms'_eV": -0.47, "nearest_atoms": "5 As at 2.69–3.19 Å", "ang_off_its_site": 1.18, "host_atoms_that_moved_over_0.3_bonds": 4, "Lowdin_charge_e": 0.35, "moment_added_to_the_cell_muB": 0.0, "charge_correction_eV": 0.46, "atoms": ["Sn 0.00 0.00 0.00", "As 0.39 -0.79 -2.55", "As -0.27 2.70 -0.12", "As -1.04 -0.67 2.49", "As 2.75 -0.58 -0.04", "As -3.13 -0.60 -0.14", "Ga -0.46 -3.05 2.03", "Ga -0.23 -3.14 -2.15", "As 0.72 -3.85 -0.01", "Ga 2.09 3.52 -0.11", "Ga 0.48 0.22 4.13", "Ga -1.49 3.37 1.93", "Ga 3.00 -3.01 -0.06", "Ga -1.08 0.26 -4.13", "Ga 3.87 0.31 1.87", "Ga 3.83 0.27 -2.02", "Ga -1.62 3.51 -2.07"]}, "in_the_perfect_crystal": {"nearest_atoms": "4 As at 2.60 Å", "ang_off_its_site": 0.0, "host_atoms_that_moved_over_0.3_bonds": 0, "Lowdin_charge_e": 0.5, "moment_added_to_the_cell_muB": 0.0, "charge_correction_eV": 0.05, "atoms": ["Sn 0.00 0.00 0.00", "As 1.23 -0.87 -2.12", "As 1.23 -0.87 2.12", "As -2.45 -0.87 0.00", "As 0.00 2.60 0.00", "Ga -0.02 0.02 -4.06", "Ga -0.02 0.02 4.06", "Ga -1.18 3.31 -2.05", "Ga -3.51 0.01 -2.05", "Ga -3.51 0.01 2.05", "Ga -1.18 3.31 2.05", "Ga 3.53 0.01 -2.01", "Ga 1.16 -3.34 2.01", "Ga 3.53 0.01 2.01", "Ga 1.16 -3.34 -2.01", "Ga -2.33 -3.34 0.00", "Ga 2.37 3.31 0.00"]}}, "notes_on_the_results": {"doubts": ["Atoms over two bonds from the defect moved by up to 1.3 Å, so the core has shifted or been rebuilt, and the value holds for one defect in each 16 Å of line."]}, "run_times": ["r²SCAN relaxation of the host alone in the dipole's cell, with a search for lower electronic states, in our DFT code (576 atoms): 49 s on one H100.", "a search of a defect's sites and shapes, with the learned potential PET-MAD, 2 runs (576 atoms): 151 to 214 s each on 16 vCPUs (AMD EPYC).", "r²SCAN relaxation of the defect in the dipole's cell, with a search for lower electronic states, in our DFT code, 53 runs (576 atoms): 45 to 343 s each on one H100.", "relaxations with a learned potential, and not DFT, 8 runs (576 atoms): 4 to 24 s each on one shared H100.", "r²SCAN relaxation of the host after the guest has left, in the dipole's cell, with a search for lower electronic states, in our DFT code, 8 runs (576 atoms): 48 to 87 s each on one H100.", "HSE06 single point of the defect in the dipole's cell, with a search for lower electronic states, in our DFT code, 5 runs (576 atoms): 101 to 115 s each on one H100.", "HSE06 single point of the host alone in the dipole's cell, with a search for lower electronic states, in our DFT code (576 atoms): 87 s on one H200.", "r²SCAN relaxation of carriers that the clean core traps, in the dipole's cell, with a search for lower electronic states, in our DFT code, 2 runs (576 atoms): 57 to 72 s each on one H200.", "HSE06 single point of carriers that the clean core traps, in the dipole's cell, with a search for lower electronic states, in our DFT code (576 atoms): 92 s on one H200.", "dielectric-dependent r²SCAN hybrid single point of the defect in the dipole's cell, with a search for lower electronic states, in our DFT code (576 atoms): 130 s on one H100.", "dielectric-dependent r²SCAN hybrid single point of the host alone in the dipole's cell, with a search for lower electronic states, in our DFT code (576 atoms): 120 s on one H200.", "r²SCAN relaxation of the host alone in the perfect supercell, with a search for lower electronic states, in our DFT code (576 atoms): 41 s on one H100.", "r²SCAN relaxation of the defect in the perfect supercell, with a search for lower electronic states, in our DFT code, 6 runs (576 atoms): 46 to 147 s each on one H100.", "HSE06 single point of the defect in the perfect supercell, with a search for lower electronic states, in our DFT code (576 atoms): 109 s on one H100.", "HSE06 single point of the host alone in the perfect supercell, with a search for lower electronic states, in our DFT code (576 atoms): 87 s on one H200.", "dielectric-dependent r²SCAN hybrid single point of the defect in the perfect supercell, with a search for lower electronic states, in our DFT code (576 atoms): 125 s on one H100.", "dielectric-dependent r²SCAN hybrid single point of the host alone in the perfect supercell, with a search for lower electronic states, in our DFT code (576 atoms): 114 s on one H200."]}